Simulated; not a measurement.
{"formula": "Mg2RhAg", "space_group": "P4/mmm", "property": "optical response and colour of a metal", "method": {"name": "r²SCAN", "program": "our DFT code", "known_error": "In our tests on 21 metals, its reflectance near 633 nm missed the measured one by 4 percentage points in the median, but by 19 to 28 in copper, TiN and AuAl₂, and in an earlier test by 38 in VN."}, "notes": ["The spectrum is that of independent particles, without local fields or spin–orbit coupling. The free electrons' damping isn't calculated, but taken as 0.1 eV. The transitions between bands are smeared by 0.1 eV, and their lifetimes, which would smooth peaks and dips, are left out.", "A reflectance is a flat surface's at normal incidence, and the colour is that of its mirror reflection in daylight. They and ε are means over polarisations. The film is free-standing and has that mean ε, and the sunlight is AM1.5G. The sphere is far smaller than the wavelength, and a value for a range is a mean over photon energy. The dip is the lowest clear local minimum from 390 to 750 nm, and its place is only rough.", "r²SCAN puts the filled d bands of Ag too high, so any transitions from them begin too low, in a true metal by some tenths of an eV.", "The lowest plasmon is taken as the first energy at which ε₁ rises through zero with an ε₂ under 2, or under 5 if that zero is sharp."], "values": {"unscreened_plasma_energy_of_free_electrons_eV": 6.07, "least_unscreened_plasma_energy_over_polarisations_eV": 5.51, "polarisation_of_plasmon_and_onset": "along c", "lowest_plasmon_eV": null, "interband_onset_eV": null, "reflectance_percent": {"450 nm": 47, "550 nm": 65, "633 nm": 74, "650 nm": 74}, "permittivity_at_633_nm": {"ε1": -14, "ε2": 12}, "dip_in_reflectance": {"wavelength_nm": 420, "reflectance_percent": 45}, "interband_ε2": {"0.5 eV": 39, "0.75 eV": 55, "1 eV": 30, "1.25 eV": 20, "1.5 eV": 17, "2 eV": 11, "3 eV": 9.3, "5 eV": 3.0}, "plasmonic_quality_−ε1/ε2_at_633_nm": 1.2, "colour_CIELAB": {"L*": 85, "a*": 1, "b*": 17, "C*": 17}, "sunlight_absorbed_by_an_opaque_piece_percent": 30, "daylight_through_a_10_nm_film_percent": 38, "width_of_hyperbolic_range_eV": 0.0, "absorption_of_a_small_sphere_in_water_um2_per_um3": {"400 to 700 nm": 25, "700 to 1350 nm": 4.1}, "mean_interband_ε2_from_800_to_2500_nm": 32}, "structure": {"cell": {"a": 3.183, "c": 6.427}, "sites": [["Mg", "2g", 0, 0, 0.2252], ["Rh", "1c", 0.5, 0.5, 0], ["Ag", "1d", 0.5, 0.5, 0.5]], "relaxed_in": "r²SCAN", "starting_structure": "a calculated one from the Open Quantum Materials Database"}, "ground_state": {"method": "r²SCAN", "program": "our DFT code", "energy_above_hull_meV_per_atom": 0, "magnetic_order": "none"}, "notes_on_the_results": {"notes": ["Our DFT code found the electrons' ground state again for the spectrum, with its own PAW datasets, at the structure that an earlier build had relaxed. The spectrum's ε₁ includes, at each photon energy, the part from the empty bands above those that are summed, and from the atoms' cores where their datasets allow that.", "The free electrons' plasma energy is 6.07 eV (5.5 across c and 7.1 along c). The plasmon is given for light polarised along c, where the crystal conducts best. That polarisation's ε₁ first rises through zero at 2.73 eV, but with an ε₂ of 6.6 that is too damped to count as a plasmon. That polarisation has no plasmon up to 24 eV.", "Up to 8 eV, the mean ε₂ of the transitions between bands has local peaks of 54 at 0.7 eV and 10 at 3.2 eV. For light polarised along c, the ε₂ of the transitions between bands is already over 1 at 0.3 eV, the lowest energy that is looked at, so no onset is given.", "At 633 nm, depending on the polarisation, it reflects 73% across c and 76% along c, a contrast of 3 points.", "Between 0.5 and 5 eV, a small sphere of it in water absorbs with its most prominent peak at 4.84 eV, where its cross-section for each volume is 134 μm² per μm³ and ε is −2.4 + 3.0i for the polarisation that absorbs most. The sphere's plasmon needs ε₁ near −3.5 and a small ε₂.", "From 6.70 eV to 7.71 eV, ε₁ is negative for one polarisation and positive for another, and that is the widest of several such stretches. But to count as hyperbolic it has to be larger in size than ε₂ in both, and no such range is 0.05 eV wide. Within that stretch it comes nearest at 7.63 eV, where ε is 0.13 + 2.7i across c and −0.11 + 2.2i along c.", "The remaining notes are on the crystal's structure and ground state.", "An estimate puts this formula's other structure higher. It rests on a stored DFT result in VASP's r²SCAN, shifted by a fit to the scale of our DFT code's r²SCAN. Only the shift depends on a structure that a learned potential relaxed."]}, "run_times": {"this_property": ["Our DFT code, r²SCAN single point with independent-particle optics (4 atoms, 968 k-points, 27 empty bands, k·p interpolation between 484 of the k-points): 12 s on 16 vCPUs (Intel Xeon)."]}}